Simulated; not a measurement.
{"material": "YPt₃ on 4H-SiC(0001)", "family": "contacts to silicon carbide", "design": {"semiconductor": "4H-SiC", "face": "(0001)", "contact": "YPt3"}, "name": "YPt₃ on 4H-SiC(0001)", "semiconductor": "4H-SiC", "semiconductor_face": "(0001)", "contact": "YPt3", "contact_structure": "relaxed from COD 1537937", "contact_space_group": "Pm-3m", "spin": "none, so any magnetic order is left out", "terminating_element": null, "segregated_element": null, "method": "Periodic cells of alternating semiconductor and contact, each with two interfaces and its own orientation of the contact, which takes the strain. The learned potential PET-MAD chose each cell's endings and arrangement. Our DFT code then relaxed all but the semiconductor's middle in r²SCAN (PAW, 480 eV). A barrier joins r²SCAN's Fermi level to the bulk's HSE06 band edges through the electrostatic potential in that middle, with spin–orbit coupling in the valence edge. It is the named face's, and the interface energy is the mean of that face's and the opposite one's. The interface energy is against the bulk semiconductor and the strained contact, whose strain energy is the learned potential's, at the chemical potentials given, which are in the middle of any range that is left free, and against the pure element for any added atoms. That with no reservoir has each cell at the potentials that favour it least, of those that the two crystals allow. A relaxation has settled once its forces are under 0.12 eV/Å and the next step promises under 0.03 eV, or once they are under 0.35 eV/Å and two steps have gained under 0.03 eV.", "check_against_measurements": {"summary": "This method failed its comparison with measurements on such contacts. Against 8 published barriers of cleanly laid or reacted contacts on bare 6H-SiC, it was 0.39 eV off (root mean square), and 0.18 eV too high on average. Seven more, on oxygen-covered 3C-SiC, were 0.71 eV too low. Over all 15, the difference between two contacts was 0.51 eV off, which is worse than the 0.41 eV of predicting none, and had the right sign in only 12 of 23 pairs that differ by 0.2 eV or more. Most compounds, and interface energies, are unchecked. The calculated gaps are 0.11 to 0.14 eV under the measured ones in Hara's thesis (Kyoto University). So these values are this method's, and aren't known to be a real contact's.", "properties": {}}, "notes": ["with one cell, the barrier is that of the arrangement found, and another search could give a different one", "on this polar face the barrier is rough, as the potential's slope in the semiconductor's middle is followed in a straight line to the face", "every interface is clean and at 0 K; the search lets the outer 3 to 4 Å of each crystal mix, which for a reactive metal can take up most or all of the contact, as that may be only 11 Å thick", "the search is short and can miss the lowest arrangement, and the barriers have no image lowering or band bending", "the k-mesh is shifted to leave out the zone's centre, so states at a band's very edge aren't sampled; a negative barrier means that the Fermi level lies in the band, and its size is rough", "VASP supplied the band edges' small steps from the k-mesh to the true extrema, and the spin–orbit shift", "the search could add or remove outer atoms, so the element that meets the contact needn't be the one that usually ends this face"], "electron_barrier_eV": 1.63, "hole_barrier_eV": 1.51, "hse06_band_gap_eV": 3.14, "interface_energy_J_per_m2": 1.22, "interface_energy_with_no_reservoir_J_per_m2": 2.09, "values_are": "means over the cells", "cells_without_a_result": 0, "barrier_standard_error_eV": 0.27, "barrier_standard_error_is": "from the 0.27 eV by which such a contact's cells usually scatter", "chemical_potentials_against_the_elements_eV": {"Si": -0.36, "C": -0.36, "Y": -2.14, "Pt": -0.71}, "cells": [{"contact_face": "(111)", "contact_strains_percent": [6.2, 6.2], "area_angstrom2": 32.8, "formula": "C32Pt18Si36Y5", "electron_barrier_eV": 1.63, "hole_barrier_eV": 1.51, "interface_energy_J_per_m2": 1.22, "rough_electron_barrier_at_the_opposite_face_eV": 1.19, "k_mesh": [6, 6, 1], "largest_force_eV_per_angstrom": 0.082, "relaxation_settled": true, "thickest_mixed_layer_angstrom": 0.0, "contact_atoms": 23, "contact_atoms_over_3.6_angstrom_from_the_semiconductors": 13, "structure_from_the_learned_potential": {"lattice_angstrom": [[6.152, 0.0, 0.0], [-3.076, 5.327, 0.0], [0.015, 1.778, 35.286]], "species": ["Y", "Pt", "Pt", "Pt", "Pt", "Pt", "Pt", "Si", "Si", "Si", "Si", "C", "C", "C", "C", "Si", "Si", "Si", "Si", "C", "C", "C", "C", "Si", "Si", "Si", "Si", "C", "C", "C", "C", "Si", "Si", "Si", "Si", "C", "C", "C", "C", "Si", "Si", "Si", "Si", "C", "C", "C", "C", "Si", "Si", "Si", "Si", "C", "C", "C", "C", "Si", "Si", "Si", "Si", "C", "C", "C", "C", "Si", "Si", "Si", "Si", "C", "Si", "C", "C", "C", "Si", "Si", "Si", "Y", "Pt", "Pt", "Pt", "Y", "Pt", "Pt", "Pt", "Pt", "Y", "Pt", "Pt", "Pt", "Y", "Pt", "Pt"], "cartesian_positions_angstrom": [[4.612, 2.664, -15.92], [0.125, 5.253, -15.786], [2.946, 5.25, -15.785], [1.539, 2.813, -15.784], [2.962, 1.705, -13.628], [0.114, 1.704, -13.63], [-1.54, 4.569, -13.627], [4.615, 2.659, -12.312], [1.538, 2.963, -12.246], [0.264, 5.172, -12.244], [2.806, 5.17, -12.245], [4.612, 2.661, -10.441], [1.536, 2.682, -10.382], [0.017, 5.314, -10.38], [3.055, 5.314, -10.382], [-1.54, 4.436, -9.786], [3.075, 1.774, -9.786], [-0.003, 1.773, -9.785], [1.536, 4.437, -9.697], [-1.538, 4.434, -7.893], [3.079, 1.775, -7.893], [-0.004, 1.776, -7.893], [1.537, 4.438, -7.84], [1.538, 0.886, -7.255], [3.08, 3.547, -7.237], [-0.005, 3.547, -7.235], [4.614, 0.891, -7.235], [-0.003, 3.55, -5.347], [1.538, 0.887, -5.359], [3.078, 3.55, -5.349], [4.614, 0.89, -5.347], [1.538, 4.438, -4.723], [3.075, 1.775, -4.721], [-1.538, 4.44, -4.721], [0.001, 1.775, -4.721], [1.538, 4.44, -2.836], [3.076, 1.776, -2.836], [-1.538, 4.44, -2.836], [0.0, 1.776, -2.836], [0.0, 0.0, -2.205], [-1.538, 2.664, -2.205], [3.076, 0.0, -2.205], [1.538, 2.664, -2.205], [0.0, 0.0, -0.312], [-1.538, 2.664, -0.312], [3.076, 0.0, -0.312], [1.538, 2.664, -0.312], [1.538, 4.44, 0.312], [3.076, 1.776, 0.312], [-1.538, 4.44, 0.312], [0.0, 1.776, 0.312], [1.538, 4.44, 2.199], [3.076, 1.776, 2.199], [-1.538, 4.44, 2.199], [0.0, 1.776, 2.199], [0.0, 3.552, 2.83], [1.538, 0.888, 2.83], [3.076, 3.552, 2.83], [4.614, 0.888, 2.83], [-0.003, 3.554, 4.73], [1.539, 0.884, 4.73], [3.081, 3.554, 4.731], [4.614, 0.888, 4.708], [1.539, 4.449, 5.34], [3.085, 1.771, 5.341], [-1.537, 4.44, 5.382], [-0.008, 1.771, 5.339], [-1.537, 4.442, 7.282], [1.538, 2.664, 7.655], [-0.022, 1.764, 7.229], [3.098, 1.764, 7.231], [1.538, 4.466, 7.231], [-1.536, 2.673, 7.967], [0.007, -0.001, 7.97], [3.07, -0.002, 7.969], [1.55, 2.679, 10.531], [-1.528, 2.505, 10.301], [-0.129, 0.09, 10.302], [3.221, 0.088, 10.303], [-1.529, 4.44, 12.568], [-0.011, 1.765, 12.707], [3.107, 1.764, 12.708], [1.548, 4.477, 12.71], [0.003, 3.56, 14.938], [4.625, 0.896, 14.956], [3.095, 3.561, 14.94], [1.549, 0.88, 14.941], [0.01, 0.001, 17.178], [1.55, 2.663, 17.302], [3.091, 0.001, 17.179], [-1.525, 2.667, 17.181]]}, "structure_relaxed_in_r2scan": {"lattice_angstrom": [[6.152, 0.0, 0.0], [-3.076, 5.327, 0.0], [0.007, 1.784, 35.249]], "species": ["Y", "Pt", "Pt", "Pt", "Pt", "Pt", "Pt", "Si", "Si", "Si", "Si", "C", "C", "C", "C", "Si", "Si", "Si", "Si", "C", "C", "C", "C", "Si", "Si", "Si", "Si", "C", "C", "C", "C", "Si", "Si", "Si", "Si", "C", "C", "C", "C", "Si", "Si", "Si", "Si", "C", "C", "C", "C", "Si", "Si", "Si", "Si", "C", "C", "C", "C", "Si", "Si", "Si", "Si", "C", "C", "C", "C", "Si", "Si", "Si", "Si", "C", "Si", "C", "C", "C", "Si", "Si", "Si", "Y", "Pt", "Pt", "Pt", "Y", "Pt", "Pt", "Pt", "Pt", "Y", "Pt", "Pt", "Pt", "Y", "Pt", "Pt"], "cartesian_positions_angstrom": [[4.617, 2.663, -15.937], [0.127, 5.254, -15.782], [2.947, 5.258, -15.785], [1.534, 2.809, -15.785], [2.97, 1.713, -13.643], [0.109, 1.713, -13.642], [-1.537, 4.562, -13.642], [4.616, 2.662, -12.332], [1.54, 2.938, -12.242], [0.237, 5.191, -12.242], [2.836, 5.188, -12.242], [4.613, 2.664, -10.439], [1.536, 2.682, -10.37], [0.013, 5.319, -10.371], [3.058, 5.319, -10.37], [-1.54, 4.434, -9.787], [3.079, 1.779, -9.787], [-0.006, 1.778, -9.786], [1.536, 4.44, -9.696], [-1.538, 4.434, -7.888], [3.079, 1.778, -7.889], [-0.004, 1.778, -7.888], [1.537, 4.439, -7.837], [1.538, 0.888, -7.256], [3.08, 3.548, -7.238], [-0.005, 3.548, -7.237], [4.613, 0.893, -7.238], [-0.003, 3.55, -5.347], [1.538, 0.888, -5.357], [3.078, 3.55, -5.347], [4.614, 0.89, -5.347], [1.538, 4.439, -4.724], [3.075, 1.775, -4.722], [-1.538, 4.44, -4.722], [0.0, 1.775, -4.722], [1.538, 4.44, -2.836], [3.076, 1.776, -2.836], [-1.538, 4.44, -2.836], [0.0, 1.776, -2.836], [0.0, 0.0, -2.205], [-1.538, 2.664, -2.205], [3.076, 0.0, -2.205], [1.538, 2.664, -2.205], [0.0, 0.0, -0.312], [-1.538, 2.664, -0.312], [3.076, 0.0, -0.312], [1.538, 2.664, -0.312], [1.538, 4.44, 0.312], [3.076, 1.776, 0.312], [-1.538, 4.44, 0.312], [0.0, 1.776, 0.312], [1.538, 4.44, 2.199], [3.076, 1.776, 2.199], [-1.538, 4.44, 2.199], [0.0, 1.776, 2.199], [0.0, 3.552, 2.83], [1.538, 0.888, 2.83], [3.076, 3.552, 2.83], [4.614, 0.888, 2.83], [-0.002, 3.552, 4.728], [1.538, 0.884, 4.727], [3.079, 3.552, 4.728], [4.614, 0.886, 4.714], [1.539, 4.445, 5.342], [3.083, 1.771, 5.341], [-1.537, 4.439, 5.384], [-0.006, 1.771, 5.341], [-1.536, 4.439, 7.272], [1.54, 2.659, 7.614], [-0.022, 1.761, 7.239], [3.101, 1.761, 7.238], [1.54, 4.463, 7.243], [-1.537, 2.679, 7.966], [0.016, -0.009, 7.968], [3.064, -0.008, 7.966], [1.546, 2.682, 10.545], [-1.528, 2.511, 10.306], [-0.124, 0.086, 10.305], [3.217, 0.085, 10.305], [-1.529, 4.444, 12.598], [-0.004, 1.768, 12.699], [3.109, 1.766, 12.695], [1.551, 4.47, 12.704], [0.004, 3.561, 14.933], [4.63, 0.893, 14.934], [3.086, 3.552, 14.932], [1.552, 0.895, 14.933], [0.002, 0.01, 17.161], [1.542, 2.672, 17.28], [3.096, 0.022, 17.157], [-1.537, 2.654, 17.157]]}}], "notes_on_the_results": {"notes": ["the search could add or remove atoms at the chemical potentials given, as if from a reservoir, and the interface energy includes what that gained; had the two crystals been their only source, with pure elements left over, the same cells would give 2.09 J/m², or less if those elements reacted in turn"]}, "run_times": ["structure search with the learned potential PET-MAD (91 atoms): 697 s on 16 vCPUs (AMD EPYC).", "r²SCAN relaxation in our DFT code (91 atoms): 141 s on 16 vCPUs (AMD EPYC).", "r²SCAN single point in our DFT code (91 atoms): 199 s on 16 vCPUs (AMD EPYC)."]}